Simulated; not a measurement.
{"formula": "ScN", "space_group": "Fm-3m", "property": "point defect", "of": {"defect": "P on N's site"}, "method": {"name": "HSE06 supercell at one k-point, with the atoms relaxed from where r²SCAN left them after a search in PBEsol, and corrected for its size, with r²SCAN's changes of energy in a larger supercell of 128 atoms", "program": "VASP 6.6.1, with our DFT code for the band gap and the permittivities, and pydefect 0.10.1 for the correction", "known_error": "This sort of defect wasn't checked systematically, but donors' levels deeper than 0.1 eV were 0.3 eV from measured ones on average, and anion vacancies' 0.5 eV; those tests had no larger supercell and no relaxation in the hybrid."}, "notes": ["An electron that might trap itself beside it wasn't sought. Only the nearest neighbours are listed, so longer bonds may be left out."], "caution": "The crystal's structure or ground state is in some doubt; see the notes after the results.", "structure": {"cell": {"a": 4.498}, "sites": [["Sc", "4a", 0, 0, 0], ["N", "4b", 0.5, 0.5, 0.5]], "relaxed_in": "r²SCAN", "starting_structure": "a measured one from the Crystallography Open Database"}, "values": {"host_band_gap_eV": 0.92, "stable_charges": [0], "transition_levels": []}, "ground_state": {"method": "r²SCAN", "program": "our DFT code", "energy_above_hull_meV_per_atom": 0, "magnetic_order": "none"}, "notes_on_the_results": {"notes": ["Charges from +2 to −2 were calculated, in a supercell of 54 atoms whose images lie 9.5 Å apart. There, at one mean-value k-point, away from Γ, VASP relaxed 13 defect structures with PBEsol, and then, with r²SCAN, the best at each charge that the defect held. A relaxation stops, often at its first step in the second functional, once it is predicted to gain under 4 meV more in the first or 8 meV in the second, and that gain is counted. One that runs out of steps may have up to 50 meV left. The size correction (after Kumagai and Oba) uses a static permittivity of 50.", "VASP then relaxed the perfect cell and two of the defect's structures in HSE06, on the same lattice. The perfect cell's atoms hardly moved. The valence-band top is the perfect cell's highest level, moved by r²SCAN's step from its k-point to the true top, and the gap of 0.9 eV is HSE06's by our DFT code.", "With r²SCAN, VASP also relaxed the states that are stable or nearly so in a larger supercell, of 128 atoms whose images lie 12.7 Å apart, and corrected them likewise. That changed their energies by −0.06 eV at 0. HSE06 wasn't run in that cell, and its energies at those charges are given the same changes.", "The defect is neutral at every Fermi level, with no level found in the gap. No positive state was found to be stable in the gap. No negative state was found to be stable in the gap.", "Counting from the valence-band top, the study from r²SCAN's energies, in the same gap, has no level in the gap.", "At a charge of 0, it has 6 Sc at 2.39 Å, where N had 6 Sc at 2.25 Å.", "The defect's own relaxation in HSE06 gained 0.01 eV at +2 and 0.00 eV at 0.", "The remaining notes are on the crystal's structure and ground state.", "In r²SCAN, a gap as narrow as this crystal's is often half the real one, or less."]}, "run_times": {"this_property": ["Our DFT code, r²SCAN single point (2 atoms, 7×7×7 k-mesh): 4 s on 4 vCPUs (AMD EPYC).", "Our DFT code, HSE06 single point with band energies (2 atoms, 9×9×9 k-mesh, bands at 1 k-point): 7 s on 16 vCPUs (AMD EPYC).", "Our DFT code, r²SCAN single point with band energies (2 atoms, 9×9×9 k-mesh, bands at 4 k-points): 3 s on 4 vCPUs (AMD EPYC).", "Our DFT code, r²SCAN DFPT Γ-point phonons, permittivity and Born charges with their ground state (2 atoms, 10×10×10 k-mesh, 14×14×14 k-mesh for the density and further k-points of its own for the field's response): 13 s on 4 vCPUs (AMD EPYC).", "pydefect, finite-size charge corrections, 14 runs: 2 to 4 s each on 4 vCPUs (AMD EPYC), summing to 32 s.", "Its runs, timed or not, include those on the perfect crystal, and the semilocal search for the defect's structures."]}}